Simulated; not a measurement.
{"material": "amorphous Sn₃₈Zn₃₇In₂₅ oxide", "family": "amorphous oxide semiconductors", "design": {"base": "In", "second": "Zn", "second_percent": 37, "third": "Sn", "third_percent": 38, "fourth": null, "fourth_percent": 0}, "nominal_atomic_percent": {"In": 9.98, "O": 60.08, "Sn": 15.17, "Zn": 14.77}, "method": "The learned potential PET-MAD-S 1.6 cooled 6 melts of about 100 atoms (starting temperature 3000 to 3900 K) at 67 to 85 K/ps, with its pressure corrected to DFT's, to 45% of their starting temperature, and then to 300 K in a few ps. r²SCAN+rVV10 then relaxed each glass's atoms and volume at 0 K. Springs kept the hot anions from pairing. So fast a quench leaves more disorder than a real glass has, and the composition may really crystallise or unmix. VASP then calculated the cells in r²SCAN+rVV10 at one k-point, without spin. A cell counts as relaxed if no force is over 0.15 eV/Å. A learned potential proposes how the ions follow a strain or a field, and directions in which it slides are pinned. That can leave one cell's modulus a fifth too high. The moduli are Voigt's averages, an upper bound. Neighbours are counted within 1.32 times the cation's usual distance to its three nearest anions, and their means are over the cations. The mean bond length averages each kind of bond's median. The formation energy is from the elements' crystals and molecules, whose runs had their own cutoff and k-meshes, with no correction. The electrons' responses are plain r²SCAN's. ε∞ is from our DFT code, by perturbation theory on a 3×3×3 mesh, with the cells as VASP had relaxed them. The ions' part of κ is VASP's, with Born charges from a finite field at one k-point. The spectrum is VASP's, of independent electrons on a 3×3×3 mesh, with the empty bands raised by HSE06's shift. Tauc's line is fitted where α is 30,000 to 200,000 per cm, and no gap is given where it ends well below the cells' lowest transitions. The index is at 633 nm, from our DFT code's ε∞, with that spectrum's dispersion.", "check_against_measurements": {"summary": "Against measurements on dense films and bulk glasses of oxides and oxynitrides, this method's mean error, and its root-mean-square error in a change, were: density 1% low and 5% (45 cases); Young's modulus 18% low and 21% (29 cases); index 1% high and 3% (34 cases); dielectric constant κ 3% low and 37% (76 cases); Tauc gap 13% low and 23% (31 cases, and 1 with no value). Over amorphous materials of all sorts, they were 1% high and 2% for 50 bond lengths, and 1% high and 13% for 53 coordination numbers. No formation energy or thermal conductivity was compared. Those cases had ε∞ from VASP's finite field at one k-point, so the index and κ with our DFT code's ε∞ haven't been compared with measurements.", "properties": {"density": {"bar": "met", "least_change_taken_as_resolved": "12%"}, "Young's modulus": {"bar": "missed, with an error in a change of 21% (23% among films), against a bar of 11% and 64% for predicting no change", "least_change_taken_as_resolved": "26%"}, "refractive index": {"bar": "missed, with an error in a change of 4.1% among films, against a bar of 3.5% and 19% for predicting no change", "least_change_taken_as_resolved": "7%"}, "dielectric constant κ": {"bar": "missed, with an error in a change of 37% (45% among films), against a bar of 15% and 90% for predicting no change", "least_change_taken_as_resolved": "57%"}, "mean bond length": {"bar": "missed, with an error in a change of 2.7% among films, against a bar of 2% and 22% for predicting no change", "least_change_taken_as_resolved": "4%"}, "mean coordination number": {"bar": "missed, with an error in a change of 13% (15% among films), against a bar of 10% and 69% for predicting no change", "least_change_taken_as_resolved": "17%"}}}, "density_g_per_cm3": {"mean": 6.436, "standard_error": 0.032, "cells": 6}, "youngs_modulus_gpa": {"mean": 112.838, "standard_error": 4.24, "cells": 6}, "refractive_index": {"mean": 2.142, "standard_error": 0.012, "cells": 4}, "static_dielectric_constant": {"mean": 15.161, "standard_error": 0.698, "cells": 4}, "mean_coordination": {"mean": 5.292, "standard_error": 0.028, "cells": 6}, "mean_bond_length_angstrom": {"mean": 2.071, "standard_error": 0.003, "cells": 6}, "formation_energy_ev_per_atom": {"mean": -1.721, "standard_error": 0.005, "cells": 6}, "reuss_lower_bound_on_youngs_modulus_gpa": 101.924, "neighbours": {"In": {"O": {"number": 5.833, "median_distance_angstrom": 2.164}}, "O": {"In": {"number": 0.97, "median_distance_angstrom": 2.164}, "Sn": {"number": 1.449, "median_distance_angstrom": 2.062}, "Zn": {"number": 1.1, "median_distance_angstrom": 2.002}}, "Sn": {"O": {"number": 5.747, "median_distance_angstrom": 2.062}}, "Zn": {"O": {"number": 4.461, "median_distance_angstrom": 2.002}}}, "notes_on_the_results": {"remarks": ["HSE06's highest filled and lowest empty levels at Γ, which may be a defect's, lie 2.31, 2.10, 1.89, 2.48 eV apart in the cells. It puts the six levels on each side of the gap 1.18 eV further apart, on average, than r²SCAN does.", "No Tauc gap is given, since the fitted line ends below the cells' lowest transitions.", "The cells' own indices are 2.140, 2.131, 2.176, 2.121, and those cells' mean density is 6.399 g/cm³."]}, "run_times": ["r²SCAN response to a field in our DFT code, 4 runs (98 to 100 atoms): 28 to 34 s each on one H100."]}